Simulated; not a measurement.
{"formula": "La2AuGa7", "space_group": "P-4m2", "property": "plasma frequency and Fermi velocity", "method": {"name": "r²SCAN", "program": "The DFT code and BoltzTraP2 26.3.1", "known_error": "In our tests on 28 metals, its plasma frequencies missed the measured ones by 13% in the median and were mostly too high, most of all in the magnets Fe and FeSn, at 1.7 and 2.6 times the measured."}, "notes": ["The sums over the Fermi surface are at 300 K, without spin–orbit coupling. The plasma frequency is Drude's, unscreened. All electrons are taken to have one mean free path λ, which isn't calculated. Correlations that make electrons heavier are left out."], "caution": "Some of these results are doubtful; see the notes after them.", "structure": {"cell": {"a": 4.405, "c": 10.485}, "sites": [["La", "2g", 0, 0.5, 0.2482], ["Au", "1a", 0, 0, 0], ["Ga", "1b", 0.5, 0.5, 0], ["Ga", "1c", 0.5, 0.5, 0.5], ["Ga", "1d", 0, 0, 0.5], ["Ga", "2g", 0, 0.5, 0.6319], ["Ga", "2g", 0, 0.5, 0.8678]], "relaxed_in": "r²SCAN", "starting_structure": "a calculated one from the Alexandria database"}, "values": {"plasma_frequency_eV": 2.77, "rms_fermi_velocity_1e5_m_per_s": 6.05, "resistivity_times_mean_free_path_1e-16_ohm_m2": 42.1, "lowest_plasma_frequency_eV": 1.65, "highest_plasma_frequency_eV": 3.19, "resistivity_times_mean_free_path_along_best_axis_1e-16_ohm_m2": 33.4, "resistivity_times_mean_free_path_along_worst_axis_1e-16_ohm_m2": 88.0}, "ground_state": {"method": "r²SCAN", "program": "dft", "energy_above_hull_meV_per_atom": 17, "magnetic_order": "none"}, "notes_on_the_results": {"notes": ["The plasma frequency is 3.19 eV in the ab plane and 1.65 along c, with a root mean square of 2.77. On their own k-mesh, these sums have 0.16 states per eV and atom at the Fermi level.", "The resistivity times λ is 33.4 × 10⁻¹⁶ Ω m² in the ab plane and 88.0 along c, with a harmonic mean of 42.1.", "A check of the slopes at some points suggests that the interpolation makes the plasma frequency about 5% too low.", "The remaining notes are on the crystal's structure and ground state.", "The crystal lies 17 meV per atom above another structure of this formula, one from the Materials Project in space group P4mm."]}, "run_times": {"this_property": ["r²SCAN single point with band energies (10 atoms, 256 k-points, bands at 50 k-points): 90 s on 4 vCPUs (Intel Xeon).", "r²SCAN single point with band energies, 19 runs (10 atoms, 256 k-points): from 13 s (bands at 105 k-points) to 95 s (bands at 2,015 k-points) on 16 vCPUs (AMD EPYC), summing to 16 min.", "BoltzTraP2, band interpolation and Boltzmann transport, 5 runs (10 atoms): from 3 s (4 bands, 50 irreducible k-points) to 22 s (6 bands, 1,650 irreducible k-points) on 4 vCPUs (AMD EPYC), summing to 43 s.", "BoltzTraP2, band interpolation and Boltzmann transport, 2 runs (10 atoms, 6 bands): 91 s (4,464 irreducible k-points) and 13 min (12,090 irreducible k-points) on 32 vCPUs (Intel Xeon).", "Together these used 12 vCPU-hours."]}}